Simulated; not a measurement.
{"formula": "Na2Zn3(SeO3)4·2H2O", "space_group": "C2/c", "property": "refractive index and optical absorption", "method": {"name": "r²SCAN+rVV10 by independent particles, moved to HSE06's gap, without excitons, local fields, phonons or spin–orbit coupling", "program": "dft", "known_error": "In our tests on 54 crystals with direct gaps over 1.2 eV, it missed the refractive index measured below the gap by 3% on average, while Abbe numbers were about a quarter too high, and absorption near the edge was often only half the measured."}, "notes": ["Local fields would lower the index and the absorption most for light polarised perpendicular to its layers. In our tests on four layered semiconductors, that index less the one within the layers was 0.2 to 0.6 too high, so a large birefringence may be half the real one, and a small one many times too small or of the wrong sign.", "Coordinates of k are in the reciprocal axes of the conventional cell.", "The remaining notes are on the crystal's structure and ground state.", "The gap in r²SCAN+rVV10 is typically 20 to 30% too narrow, by our tests."], "structure": {"cell": {"a": 14.534, "b": 6.475, "c": 14.815, "beta": 102.2}, "sites": [["Na", "8f", 0.1165, 0.1516, 0.4764], ["Zn", "4e", 0, 0.1553, 0.25], ["Zn", "8f", 0.0126, 0.342, 0.8806], ["H", "8f", 0.2015, 0.5007, 0.8827], ["H", "8f", 0.2307, 0.2715, 0.3824], ["Se", "8f", 0.1108, 0.3158, 0.0993], ["Se", "8f", 0.1561, 0.1363, 0.7604], ["O", "8f", 0.0085, 0.3436, 0.1438], ["O", "8f", 0.0581, 0.0913, 0.6746], ["O", "8f", 0.0689, 0.1976, -0.0029], ["O", "8f", 0.1141, 0.4329, 0.5735], ["O", "8f", 0.1195, 0.3419, 0.8151], ["O", "8f", 0.1384, 0.074, 0.3228], ["O", "8f", 0.2565, 0.1029, 0.5812]], "relaxed_in": "r²SCAN+rVV10", "starting_structure": "a calculated one from the Materials Project"}, "values": {"refractive_index_at_long_wavelengths": 1.75, "electronic_permittivity": 3.05, "refractive_index_at_589_nm": 1.77, "refractive_index_at_589_nm_by_polarisation": {"at 4° from a": 1.73, "nearly perpendicular to the ab plane": 1.77, "along b": 1.82}, "birefringence_at_long_wavelengths": 0.093, "birefringence_at_589_nm": 0.098, "abbe_number": 40, "onset_of_direct_absorption_at_1_per_μm_eV": 5.71, "onset_above_band_gap_eV": 0.19, "onset_of_direct_absorption_at_10_per_μm_eV": 5.87, "direct_absorption_at_589_nm_per_μm": 0, "efficiency_of_an_ideal_solar_cell_0.5_μm_thick_by_direct_absorption_percent": 0.0}, "ground_state": {"method": "r²SCAN+rVV10", "program": "dft", "energy_above_hull_meV_per_atom": 7, "magnetic_order": "none"}, "notes_on_the_results": {"notes": ["Every transition is moved up by 1.14 eV, which makes the least direct gap 5.71 eV, as in HSE06. The band gap in HSE06 is 5.53 eV, and without phonons nothing is absorbed between the two.", "The transition across r²SCAN+rVV10's least direct gap, at a point near k = (0.79, 0.3, −0.1), is weak: its Kane energy 2|p|²/m is 0.08 eV, as a mean over polarisations. The first transition at that point whose mean Kane energy is 1 eV or more lies 1.26 eV higher.", "The polarisations' onsets lie close together: their spread, from where one reaches 1 per μm to where all do, is 0.05 eV.", "Up to 13 eV, the mean ε₂, smoothed by 0.1 eV, has peaks of 3.0 at 7.8 eV, 2.9 at 9.7 eV and 2.9 at 11.7 eV.", "The onsets share the error of HSE06's gap. In our tests on crystals other than halides to which it gave 4 to 6 eV, HSE06 missed 14 measured band gaps by 0.4 eV on average, nearly always too narrow, and 28 edges of absorption by as much, either way."]}, "run_times": {"this_property": ["HSE06 single point with band energies (54 atoms, 9 k-points, bands at 6 k-points): 49 s on 16 vCPUs (AMD EPYC).", "r²SCAN+rVV10 single point with independent-particle optics (54 atoms, 30 k-points, 357 bands, k·p interpolation between the k-points): 74 s on 16 vCPUs (AMD EPYC).", "r²SCAN+rVV10 single point with independent-particle optics (54 atoms, 30 k-points, 1 k-point for the optics, 97 empty bands): 48 s on 16 vCPUs (AMD EPYC).", "Together these used 46 vCPU-minutes."]}}